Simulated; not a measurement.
{"formula": "Rb3BeCl5", "space_group": "I4/mcm", "property": "band gap", "method": {"name": "HSE06, without phonons or spin–orbit coupling, but for the values that name the coupling", "program": "dft"}, "notes": ["Coordinates of k are in the reciprocal axes of the conventional cell."], "values": {"band_gap_eV": 6.62, "gap_type": "indirect", "valence_top_at": "zone-boundary point k = (0, 0, 1)", "conduction_bottom_at": "Γ", "least_direct_gap_eV": 6.72, "least_direct_gap_at": "Γ", "band_gap_with_spin_orbit_eV": 6.61}, "structure": {"cell": {"a": 8.672, "c": 13.314}, "sites": [["Rb", "4a", 0, 0, 0.25], ["Rb", "8h", 0.1654, 0.6654, 0], ["Be", "4b", 0, 0.5, 0.25], ["Cl", "4c", 0, 0, 0], ["Cl", "16l", 0.1342, 0.6342, 0.3391]], "relaxed_in": "r²SCAN+rVV10", "starting_structure": "a calculated one from the Alexandria database"}, "ground_state": {"method": "r²SCAN+rVV10", "program": "dft", "energy_above_hull_meV_per_atom": 0, "band_gap_eV": 5.89, "magnetic_order": "none"}, "notes_on_the_results": {"notes": ["The gap with spin–orbit coupling is HSE06's, less the 0.01 eV that the coupling takes from the gap in r²SCAN on this structure."], "on_the_method": {"known_error": "In our tests on 19 halides to which it gave over 6 eV, HSE06 was 2 eV narrower than the measured gap on average."}}, "run_times": {"this_property": ["HSE06 single point with band energies (18 atoms, 16 k-points, bands at 3 k-points): 17 s on 16 vCPUs (AMD EPYC).", "r²SCAN single point, 2 runs (18 atoms): 9 s (3×3×3 k-mesh) and 11 s (75 k-points) on 4 vCPUs.", "r²SCAN single point with band energies (18 atoms, 3×3×3 k-mesh, bands at 37 k-points): 6 s on 16 vCPUs (AMD EPYC).", "r²SCAN single point with band energies (18 atoms, 3×3×3 k-mesh, bands at 13 k-points): 13 s on 4 vCPUs (Intel Xeon).", "r²SCAN+SOC single point with band energies (18 atoms, 3×3×3 k-mesh, with a search for the band edges over many further k-points): 13 s on 16 vCPUs (AMD EPYC).", "Together these used 12 vCPU-minutes.", "Of these, the runs added for a study of the band edges with spin–orbit coupling (methods run: r²SCAN, r²SCAN+SOC) used 7.3 vCPU-minutes.", "A calculation may also rest on runs that weren't added for it."]}}